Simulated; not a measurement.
{"formula": "FeP4", "space_group": "P2_1/c", "property": "an insulator's gap by self-consistent GW, with excitons in the screening", "method": {"name": "QSGW with the vertex, starting from the crystal as relaxed in r²SCAN", "program": "Our DFT code; VASP 6.6.1", "in_general": "Quasiparticle self-consistent GW, with a vertex that adds the attraction between electrons and holes to its screening, and so removes most of plain QSGW's excess. A like method missed measured gaps by 0.3 eV on average over 101 crystals (Großmann and colleagues, 2025). Spin–orbit coupling and phonons, which both narrow gaps, are left out. Our DFT code calculates the first step and VASP the further cycles. Our own scripts extrapolate the first step in plane waves and k-points, add the cycles' change, corrected for their coarse mesh, and interpolate onto denser bands."}, "values": {"band_gap_by_QSGW_with_the_vertex_in_eV": null, "least_direct_gap_by_QSGW_with_the_vertex_in_eV": null}, "structure": {"cell": {"a": 4.615, "b": 13.641, "c": 6.997, "beta": 101.57}, "sites": [["Fe", "2a", 0, 0, 0], ["Fe", "4e", 0.1426, 0.1695, 0.3812], ["P", "4e", 0.0725, 0.7249, 0.8644], ["P", "4e", 0.1961, 0.5535, 0.2506], ["P", "4e", 0.2636, 0.6129, 0.6953], ["P", "4e", 0.3455, 0.1072, 0.1465], ["P", "4e", 0.3686, 0.056, 0.5706], ["P", "4e", 0.4927, 0.2195, 0.9686]], "relaxed_in": "r²SCAN", "starting_structure": "a calculated one from the Materials Project"}, "notes_on_the_results": {"notes": ["QSGW with the vertex: no result. The cycles of GW don't settle. It counts as no value, but in a run on 2 k-points, with no correction, the gap in successive cycles was 1.63, 2.36, 1.84, 1.92, 2.10, 1.89, 2.01, 2.00, 1.93, 1.94, 1.88, 1.51, 1.46 eV.", "Its first step, G₀W₀ from HSE06 by our DFT code, gives a gap of 1.70 eV without spin–orbit coupling, with a numerical error of about ±0.10 eV. If the gap lies between d levels of Fe, it is among the least sure in GW, and two starts can differ by over 0.5 eV. "]}, "run_times": {"this_calculation": ["Our DFT code, G₀W₀@HSE06 quasiparticle energies with their ground state, 2 runs (30 atoms, 1,088 bands, 100 eV screening cutoff): 99 s (6 k-points) and 3.8 min (12 k-points) on 16 vCPUs (Intel Xeon).", "Our DFT code, G₀W₀@HSE06 quasiparticle energies with their ground state (30 atoms, 32 k-points, 1,088 bands, 100 eV screening cutoff): 2.6 min on 60 vCPUs (Intel Xeon).", "Our DFT code, G₀W₀@r²SCAN quasiparticle energies with their ground state, 2 runs (30 atoms, 2 k-points): 35 s (1,088 bands, 100 eV screening cutoff) and 50 s (1,162 bands, 105 eV screening cutoff) on 4 vCPUs (AMD EPYC).", "Our DFT code, G₀W₀@r²SCAN quasiparticle energies with their ground state (30 atoms, 2 k-points, 2,185 bands, 165 eV screening cutoff): 30 s on 16 vCPUs (AMD EPYC).", "Our DFT code, G₀W₀@r²SCAN quasiparticle energies with their ground state (30 atoms, 2 k-points, 4,216 bands, 260 eV screening cutoff): 2.5 min on 60 vCPUs (Intel Xeon).", "Our DFT code, r²SCAN single point with band energies, 2 runs (30 atoms, 20 k-points, bands at 7 k-points): 11 to 18 s each on 4 vCPUs."]}}